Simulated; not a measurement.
{"formula": "Ca2RuAl3", "space_group": "R-3m", "property": "Bader charges", "method": {"name": "r²SCAN, with Bader's analysis of the density", "program": "our DFT code", "known_error": "In our tests on over 100 crystals, our DFT code's and VASP's mean charges of an element differed by 0.01 e in the median, and by about 0.3 e at most, in perchlorates, where our DFT code's match a calculation with all the electrons."}, "notes": ["A Bader charge is not an oxidation state: in a salt it's usually smaller, and in an alloy it also counts how the atoms share the space.", "Our own script averages the atoms' charges, and gives any maximum of the density on a bond between two like atoms of a non-metal or metalloid to those atoms.", "Electrons between the atoms, as in an electride, count as an atom's unless the density has a maximum there."], "caution": "The crystal's structure or ground state is in some doubt; see the notes after the results.", "values": {"mean_charges_e": {"Ca": 1.28, "Ru": -2.31, "Al": -0.09}, "mean_basin_volumes_Å3": {"Ca": 13.7, "Ru": 31.1, "Al": 19.8}}, "structure": {"cell": {"a": 5.559, "c": 13.191}, "sites": [["Ca", "6c", 0, 0, 0.3723], ["Ru", "3a", 0, 0, 0], ["Al", "9d", 0.5, 0, 0.5]], "relaxed_in": "r²SCAN", "starting_structure": "a calculated one from the Alexandria database"}, "ground_state": {"method": "r²SCAN", "program": "our DFT code", "energy_above_hull_meV_per_atom": 107, "magnetic_order": "ferromagnetic"}, "notes_on_the_results": {"notes": ["The remaining notes are on the crystal's structure and ground state.", "DFT often gives a metal weak moments that the real one lacks, so this one's may not be real.", "The ground state leaves out spin–orbit coupling, which is strong on Ru, and can change or remove the moments, and with them the order and any gap."]}, "run_times": {"this_property": ["Our DFT code, r²SCAN single point with Bader charges (6 atoms, 9×9×9 k-mesh, spin-polarised): 66 s on 4 vCPUs (Intel Xeon)."]}}